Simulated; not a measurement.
{"formula": "Y3RhPt2Sn3", "space_group": "P-62m", "property": "electric field gradients and quadrupole couplings", "method": {"name": "r²SCAN", "program": "dft", "known_error": "These runs use's own PAW data, which differ from the ground state's."}, "notes": ["The gradients are for atoms at rest. Vzz is the tensor's principal value of largest size.", "Spin–orbit coupling is left out, which can move the gradients at and beside Pt and Sn. In our tests it moved some heavy elements' by next to nothing, and Bi's in Bi₂Se₃ by over half.", "We haven't compared a gradient at Pt with measurement, so the known error doesn't cover it."], "caution": "Some of these results are doubtful; see the notes after them.", "structure": {"cell": {"a": 7.533, "c": 3.912}, "sites": [["Y", "3f", 0.4062, 0, 0], ["Rh", "1a", 0, 0, 0], ["Pt", "2d", "1/3", "2/3", 0.5], ["Sn", "3g", 0.7445, 0, 0.5]], "relaxed_in": "r²SCAN", "starting_structure": "a calculated one from the Open Quantum Materials Database"}, "values": {"sites": {"Y": {"Vzz_1e21_V_per_m2": 2.56, "asymmetry": 0.34}, "Rh": {"Vzz_1e21_V_per_m2": 6.99, "asymmetry": 0.0}, "Pt": {"Vzz_1e21_V_per_m2": 37.8, "asymmetry": 0.0, "Vzz_axis": "along c"}, "Sn": {"Vzz_1e21_V_per_m2": 4.73, "asymmetry": 0.29}}}, "ground_state": {"method": "r²SCAN", "program": "dft", "energy_above_hull_meV_per_atom": 0, "magnetic_order": "none"}, "notes_on_the_results": {"notes": ["By Löwdin's projections in the DFT code, Pt's d orbitals hold 9.05 electrons, and dxy + dx²−y² − (dxz + dyz)/2 − dz² is −0.01, with z along the axis of Vzz. These counts move charge from anions to cations, so they compare only between sites with like neighbours, and to about 0.03 electron. A positive imbalance makes Vzz more positive, but uneven p orbitals, which aren't counted, often outweigh it.", "The gradient at Pt is what is left of large parts that cancel.", "At Y, Rh and Sn, a coarser mesh of k-points may change the gradient by up to a quarter, or by 0.04 × 10²¹ V/m² where it is small."]}, "run_times": {"this_property": ["r²SCAN single point with electric field gradients (9 atoms, 2,541 k-points): 3.8 min on 4 vCPUs (Intel Xeon).", "r²SCAN single point with electric field gradients on a coarser k-mesh as a check (9 atoms, 1,296 k-points): 1.8 min on 4 vCPUs (Intel Xeon).", "r²SCAN single point (9 atoms, 637 k-points): 28 s on 4 vCPUs (AMD EPYC).", "Together these used 24 vCPU-minutes."]}}